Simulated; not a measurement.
{"formula": "Ag3SeO3F3", "space_group": "R3", "property": "lattice thermal conductivity", "of": {"temperature_K": 300}, "method": {"name": "the phonons' Boltzmann equation with three-phonon, four-phonon and isotope scattering but none by electrons, and wave-like tunnelling between branches, on forces from r²SCAN", "program": "The DFT code, phono3py 4.13 and FourPhonon 1.3, with our own scripts for the force constants", "known_error": "In our tests near 300 K, some in PBEsol, crystals that were too anharmonic for this method or had imaginary modes came out at 0.3 to 4 times the measured value."}, "notes": ["The crystal is taken as perfectly ordered, and any mixing of its elements on one kind of site, as in a solid solution, would usually lower the conductivity, and greatly if their masses differ widely.", "In r²SCAN the crystal has no gap, or one of under 0.1 eV. Heat that electrons carry, which is most of a good metal's, is left out, and so is their scattering of phonons. In our test, InAs, InSb and black phosphorus, whose calculated gaps are under 0.1 eV, came within 13% of their measured conductivities. Cu, TiC and θ-TaN came within 15% of the lattice's part in published calculations that have that scattering, but W was 4 times as high. Al was about 2 to 3.5 times as high as published even without it. TiN, HfN, TaC and NbC, which were checked for their high values, were 4 to 9 times as high as published lattice parts.", "An element's sites are numbered in the order in which the structure lists them.", "The supercells' electrons are smeared by 0.2 eV, which weakens any anomaly that comes from the Fermi surface.", "Wavevectors q are in the reciprocal axes of the conventional cell.", "The remaining notes are on the crystal's structure and ground state.", "r²SCAN puts Cu's and Ag's filled d levels too high, so such a compound's gap is typically 0.8 to 1.5 eV too narrow, and can close."], "caution": "Some of these results are doubtful; see the notes after them.", "structure": {"cell": {"a": 5.77, "c": 13.779}, "sites": [["Ag", "3a", 0, 0, 0], ["Ag", "3a", 0, 0, 0.2228], ["Ag", "3a", 0, 0, 0.4752], ["Se", "3a", 0, 0, 0.746], ["O", "9b", 0.0413, 0.2844, 0.7965], ["F", "9b", 0.1019, 0.7067, 0.3092]], "relaxed_in": "r²SCAN", "starting_structure": "a calculated one from the Open Quantum Materials Database"}, "values": {"conductivity_W_per_m_K": null}, "ground_state": {"method": "r²SCAN", "program": "dft", "energy_above_hull_meV_per_atom": 86, "magnetic_order": "none"}, "notes_on_the_results": {"notes": ["The conductivity isn't settled, since at 300 K the calculated widths of its phonons are on average 42.1% of their frequencies, counting none as over 100%, and we trust this perturbation theory only up to 8%. Without four-phonon scattering, whose calculated rates are unsure once they are so high, the mean width would be 26.1%. The fitted force constants give no imaginary phonon.", "The solution itself came to 0.63 W/(m K), as a mean over directions. That and the figures below may be far off, and count as no values. In our tests, crystals that were too anharmonic mostly came out at 0.4 to 0.9 times their measured conductivities, but CuI at 4 times. The force constants were fitted to the forces in 142 randomly displaced supercells, without the long-range forces of Born charges, which need a gap.", "By direction, the solution came to 0.69 W/(m K) in the plane of a and b, and 0.49 along c.", "The heat capacity is 2.70 MJ/(m³ K). In displacements as large as classical thermal motion's, the cubic forces are 22% of the harmonic ones. The strongest bonds set that figure, which says little of a loosely held atom. Over all the modes, most of which carry little heat, the phonons' widths are on average 42.1% of their frequencies, and would be 26.1% without four-phonon scattering. Four-phonon collisions make 38% of the scattering of those that carry the heat.", "Half of the heat is carried by phonons below 53 cm⁻¹, and nine tenths below 218, in a spectrum that reaches 712 and whose widest gap runs from 418 to 697. Half is carried by free paths of over 0.19 nm, in modes that hold 4.6% of the heat capacity. Half is carried by phonons that are faster than 1.1 km/s, and half by those that live longer than 0.19 ps. These medians follow whichever modes still carry the heat, so more scattering can raise them.", "By frequency, in steps of 50 cm⁻¹ from zero, the shares of the heat are 49, 23, 9, 8, 5 and 3%, with 4% above 300. By branch, counted from the lowest at each wavevector, the first 6 carry 14, 20, 12, 2, 4 and 3%, and the other 24 together 45%.", "These are the 8 modes with the largest shares of the heat on this mesh of 1,215 wavevectors, each with its number of equivalent wavevectors, its frequency, speed and lifetime, and their joint share: branch 3 at q = (1/9, 0, 0), ×6, 31 cm⁻¹, 3.8 km/s, 0.58 ps, 4.0%; branch 1 at q = (1/9, 0, 0), ×6, 9 cm⁻¹, 1.4 km/s, 4.0 ps, 3.6%; branch 2 at q = (1/9, 0, 0), ×6, 12 cm⁻¹, 1.6 km/s, 2.7 ps, 3.3%; branch 2 at q = (0, 1/9, 1/5), ×6, 13 cm⁻¹, 1.6 km/s, 2.6 ps, 2.5%; branch 1 at q = (0, 0, 1/5), ×2, 4 cm⁻¹, 1.6 km/s, 9.1 ps, 2.3%; branch 3 at q = (1/9, 0, 1/5), ×6, 34 cm⁻¹, 3.5 km/s, 0.40 ps, 1.9%; branch 2 at q = (0, 0, 1/5), ×2, 8 cm⁻¹, 1.4 km/s, 8.5 ps, 1.6%; branch 1 at q = (1/9, 0, 1/5), ×6, 11 cm⁻¹, 1.5 km/s, 1.8 ps, 1.6%. The modes nearest Γ also stand for the longer waves that the mesh misses, so their shares, and those of the lowest frequencies, depend on the mesh. The four-phonon rates are sampled at random, so the lifetime and share of a mode that is scattered mostly that way can be far off.", "It would be 9% higher without four-phonon scattering, the same with one isotope of each element, and the same by relaxation times, which treat every collision as resisting the flow. Tunnelling between modes gives 90% of it, or 0.56 W/(m K), which is left out of the shares of the heat above. In grains of 100 nm, whose walls scatter every phonon, it is 0.63 W/(m K), or 100% as much. That includes 0.56 W/(m K) of tunnelling, which was calculated again with the walls' scattering added to the modes' widths. Of the heat in those grains, tunnelling aside, half is carried below 54 cm⁻¹ and nine tenths below 219, and the lowest three branches carry 46%. With tunnelling, the conductivity within such a grain is 0.69 W/(m K) along a, 0.69 along b and 0.49 along c. Tunnelling isn't calculated again for the mean values without four-phonon scattering and with one isotope of each element, but is held at 0.56 W/(m K).", "By the fitted force constants, the lowest optical mode at Γ is 49 cm⁻¹, moving the atoms mostly along c, with 99% of its kinetic energy on Ag (55% on Ag3 and 38% on Ag1); and the lowest mode of the waves that double the cell, at q = (0, 0, 3/2), is 23 cm⁻¹, moving the atoms mostly perpendicular to c, with 48% of its kinetic energy on Ag (37% on Ag3), 31% on O and 12% on F. Under 40 cm⁻¹ the fit can be off by tens of cm⁻¹, and can hide a weak instability. A mode can be low because its atoms are heavy, so these shares needn't show which atom is held most loosely.", "At 300 K its phonons are strongly damped. Heat then also shifts their frequencies, which is left out, and can change the value by a third or more.", "In its harmonic spectrum, by frozen waves, a mode at Γ or on the zone's boundary is too soft, beside the calculation's noise, to be sure of its frequency or that it's real."]}, "run_times": {"this_property": ["Drawing of randomly displaced supercells: 2 s on 4 vCPUs (AMD EPYC).", "r²SCAN single point, 146 runs: from 8 s (30 atoms, 50 k-points) to 1.9 min (40 atoms, 50 k-points) on 16 vCPUs, summing to 77 min.", "phono3py and FourPhonon, phonon Boltzmann transport with three-phonon scattering and randomly sampled four-phonon processes, after a fit of force constants to given forces (10 atoms, 1,215 three-phonon q-points): 4.7 min on 16 vCPUs (AMD EPYC).", "Together these used 22 vCPU-hours."]}}